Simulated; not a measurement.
{"material": "amorphous SiO₂/largely crystalline HfO₂ with an oxide layer of 50% Dy and 50% Zr, at 10.9×10¹⁴ cations/cm²", "family": "thinner and thicker dipole layers between amorphous silica and largely crystalline hafnia", "design": {"dopant": "Dy", "codopant": "Zr", "share": 50, "cations": 12}, "added_cations_1e14_per_cm2": {"Dy": 5.44, "Zr": 5.44}, "method": "Learned potentials made this structure. NEP89 quenched the two films, and PET-MAD relaxed them, and then, with every mass set to 25 u, melted the middle of the stack at 5000 K, held it at 3200 K for 4.5 ps, cooled it to 1400 K in 9 ps and then to 100 K, and relaxed it. r²SCAN in our DFT code at 500 eV (PAW, Γ point, dipole correction) then relaxed it for up to 12 steps, towards 0.12 eV/Å. Atoms tagged 0 stayed where the potentials put them, and those tagged 2 moved as one body. The undoped stacks' and crystalline oxides' values were calculated beforehand in our DFT code, with the same PAW files. A threshold shift is the vacuum step of a blank, which is the same stack with a layer of HfO₂, less this stack's. The learned potential is poor for open 4f shells, so it melted Y in place of Dy, and only the DFT relaxation tells the two apart. There Dy is trivalent, with its 4f electrons held in the core, so their levels are left out of the gap. The blank's layer has as many cations as this one. What HSE06 adds to the blank is taken from a blank with eight. No cell was tested for whether bonds still join the silica to the hafnia.", "check_against_measurements": "At this dose the method failed its check. With La, Al and Y, mean shifts from the blank were 0.37 V off, where predicting no shift gives 0.29, though the three came out in the measured order. From the stack with no layer, which wasn't the check's zero, they were 0.20 V off. The measured values were interpolated or scaled from other doses, and the other elements and quantities are unchecked at this one. Measured with Dy alone, in other stacks: about −0.25 V from a 1 nm cap, of which an unknown share reached the interface (Van Elshocht et al., Journal of Vacuum Science and Technology B 27, 209, 2009). No measured shift was compared for Zr.", "limits": "There is no silicon channel, gate metal or fixed charge, and the layer was put at the interface by hand. The potentials have no explicit long-range electrostatics. PET-MAD's energies favour large dipoles more than r²SCAN's do, so it probably exaggerates differences between layers. The slab's free faces can set its gap. The melt's height is fixed by an assumed volume for each oxide, which the added thickness mostly repeats.", "note": "This is one small glass. Its step scatters from glass to glass by 0.6 to 1.2 V, depending on the layer, so only the mean of many is a prediction. A state's shares are as our DFT code divides it among the atoms, and another division would give other shares.", "caution": "Some of these results are doubtful; see the notes after them.", "zero_of_the_shifts": "The blank only adds HfO₂ to HfO₂, which should shift nothing, yet its vacuum step lies 0.41 ± 0.05 V from that of the stack with no layer, for an unknown cause. So the zero of these shifts is unsure by about that much, and those from the blank were mostly more negative than the measured ones. This layer's mean shift is negative from the blank and positive from the stack with no layer, so the calculation doesn't show which way it moves a threshold.", "threshold_shift_of_all_cells_V": {"mean": -0.297, "standard_error": 0.068, "cells": 128, "mean_from_the_stack_with_no_layer": 0.113}, "r2SCAN": {"vacuum_step_hafnia_less_silica_eV": -0.625, "slab_gap_eV": 4.043, "highest_filled_state_shares": {"O": 0.95, "Si": 0.0, "Hf": 0.03, "Zr": 0.02, "Dy": 0.01}, "lowest_empty_state_shares": {"O": 0.38, "Si": 0.0, "Hf": 0.61, "Zr": 0.0, "Dy": 0.0}, "threshold_shift_V": -0.487, "largest_force_left_eV_per_angstrom": 0.076, "dopants": {"Dy": {"effective_coordination_number": 5.32, "oxygen_bond_angstrom": 2.267, "share_of_its_oxygens_on_Si": 0.52, "share_of_its_oxygens_on_Hf": 0.38}, "Zr": {"effective_coordination_number": 5.75, "oxygen_bond_angstrom": 2.1, "share_of_its_oxygens_on_Si": 0.28, "share_of_its_oxygens_on_Hf": 0.59}}, "Si_O_Si_bridges": 39, "oxygens_on_one_Si": 18, "O_O_bonds": 0}, "structure_from_the_learned_potentials": {"cell_angstrom": [10.5, 10.5, 31.0], "elements": "O O O Si O Si Si Si O O O O O O Si O Si Si O O O O O O Si O Si O O Si Si Si O Si O O O Si Si O O O O O O O O Si O O O Si O Si O O O O O O Si O Si O Si O Si O Si O Si O O O O O O O Hf O O O O O O Hf Hf Hf O Hf O Hf O O Hf O O O O O O O O O O Hf O O Hf O O O O Hf O Hf Hf O O O O Hf O Hf O O Hf O O O Hf Hf O O Hf Hf Hf Hf O Hf Hf O O Hf O O O O O O Zr O Dy O Zr Dy O Dy O Dy O Zr Zr Dy Zr O O O O O O O Zr O Dy O O", "tags": "101000111111111001111000110001010101111100111011101011100000001001110000112112112122122211111222121211211222112211112222212112211111212222212221111111111111111111111111111111111", "positions_angstrom": [[5.937, 7.294, 11.821], [4.009, 0.845, 6.002], [1.086, 2.444, 12.735], [4.506, 9.771, 6.117], [3.148, 3.468, 6.469], [2.521, 4.906, 7.065], [4.012, 4.845, 9.839], [9.121, 2.996, 9.523], [4.977, 10.103, 12.6], [10.458, 2.978, 10.497], [7.877, 3.17, 10.483], [1.613, 9.302, 15.991], [1.372, 5.03, 11.818], [8.895, 6.783, 12.35], [6.108, 3.818, 14.061], [4.399, 2.02, 8.362], [7.486, 9.611, 6.308], [4.299, 2.036, 9.984], [3.835, 7.26, 13.623], [3.443, 0.794, 10.642], [9.868, 9.539, 12.449], [7.993, 0.663, 6.167], [10.472, 0.589, 6.551], [8.596, 8.468, 5.894], [4.408, 9.96, 11.125], [4.818, 4.667, 14.467], [9.773, 7.464, 6.45], [3.448, 8.718, 5.405], [9.188, 4.302, 8.579], [1.273, 2.028, 14.316], [3.411, 1.947, 7.064], [8.886, 5.535, 13.401], [0.634, 7.739, 5.56], [1.711, 4.502, 16.373], [2.069, 1.305, 7.722], [2.498, 0.918, 14.426], [1.81, 9.102, 13.342], [8.759, 8.412, 11.984], [0.421, 3.756, 11.902], [5.636, 5.072, 9.953], [2.666, 6.396, 6.357], [0.243, 10.16, 8.947], [8.799, 8.521, 10.308], [3.551, 3.415, 10.405], [9.566, 4.229, 12.723], [9.349, 5.873, 6.377], [5.612, 9.801, 10.043], [2.452, 9.749, 14.673], [0.817, 8.167, 10.516], [8.902, 1.745, 8.445], [5.735, 1.865, 10.638], [9.834, 4.478, 7.09], [3.762, 6.236, 10.697], [6.92, 2.465, 11.575], [9.024, 9.247, 18.664], [1.863, 9.152, 7.246], [10.144, 7.732, 8.026], [6.03, 9.548, 5.535], [9.42, 3.087, 6.285], [0.948, 4.583, 7.239], [9.185, 1.55, 6.845], [3.348, 5.159, 8.423], [5.44, 6.643, 10.482], [7.209, 9.273, 7.871], [2.166, 7.961, 6.131], [6.178, 3.604, 12.47], [10.198, 8.57, 9.425], [3.264, 9.896, 19.833], [1.078, 0.036, 7.607], [4.611, 9.432, 7.714], [5.838, 8.989, 8.669], [5.655, 7.423, 9.057], [3.661, 0.409, 17.396], [8.441, 6.702, 17.186], [1.705, 4.374, 25.542], [8.103, 4.188, 21.374], [0.552, 7.866, 21.899], [4.144, 0.865, 25.592], [9.772, 0.549, 19.984], [0.787, 7.972, 18.107], [1.74, 2.628, 23.586], [5.834, 2.74, 19.514], [1.704, 0.874, 25.539], [6.956, 7.869, 25.543], [0.893, 0.852, 21.812], [5.581, 4.369, 24.069], [0.333, 4.371, 24.067], [8.25, 6.118, 25.167], [0.516, 4.366, 21.957], [6.744, 2.636, 21.472], [8.972, 9.548, 15.938], [1.848, 6.128, 21.507], [6.224, 10.256, 19.677], [4.146, 4.367, 25.593], [5.581, 0.867, 24.07], [9.394, 0.87, 25.595], [6.531, 10.159, 15.173], [1.742, 9.619, 23.585], [8.624, 1.269, 18.33], [9.397, 4.369, 25.592], [0.794, 9.522, 20.025], [3.088, 7.655, 21.419], [9.713, 2.622, 23.777], [0.123, 4.503, 16.78], [5.888, 5.882, 19.572], [8.248, 9.617, 25.168], [9.718, 9.622, 23.779], [4.464, 2.617, 23.779], [7.012, 9.778, 21.421], [5.667, 4.376, 21.963], [6.991, 6.12, 23.583], [9.716, 6.12, 23.773], [2.873, 4.56, 20.866], [5.005, 0.762, 15.674], [6.203, 7.912, 21.843], [9.683, 4.546, 20.237], [8.246, 2.619, 25.169], [4.466, 9.616, 23.777], [6.992, 9.614, 23.586], [6.956, 4.371, 25.539], [1.706, 7.868, 25.536], [4.598, 0.805, 19.18], [1.742, 6.116, 23.58], [9.98, 7.895, 19.887], [2.093, 5.889, 15.648], [4.466, 6.117, 23.776], [0.33, 0.873, 24.069], [5.729, 0.898, 21.991], [3.281, 2.102, 20.122], [0.169, 2.672, 19.988], [2.094, 9.354, 21.508], [1.743, 2.683, 21.284], [9.398, 7.868, 25.589], [8.923, 9.366, 21.068], [0.333, 7.868, 24.064], [5.584, 7.867, 24.069], [2.997, 6.116, 25.165], [2.996, 2.619, 25.168], [4.146, 7.866, 25.593], [6.823, 6.014, 21.346], [2.998, 9.616, 25.167], [6.99, 2.618, 23.586], [6.953, 0.868, 25.539], [4.116, 6.225, 15.337], [4.033, 9.523, 14.995], [0.559, 6.052, 19.93], [8.776, 4.01, 18.523], [4.374, 6.104, 17.382], [7.721, 1.462, 12.499], [7.542, 4.82, 14.248], [8.63, 4.928, 16.278], [8.563, 6.494, 20.396], [10.257, 7.853, 16.229], [8.223, 1.311, 21.088], [6.284, 6.672, 17.672], [2.26, 7.058, 12.073], [7.563, 8.9, 12.973], [4.112, 4.415, 19.122], [6.088, 1.113, 17.374], [1.352, 10.147, 11.454], [5.875, 7.234, 15.37], [7.221, 2.815, 17.878], [5.62, 8.462, 13.694], [10.312, 2.251, 17.098], [1.946, 9.693, 18.136], [6.258, 8.603, 17.73], [10.428, 1.381, 14.908], [9.609, 6.086, 14.752], [0.734, 0.68, 18.22], [8.411, 2.834, 16.176], [5.85, 2.412, 14.852], [6.671, 4.601, 17.027], [7.622, 9.949, 17.421], [1.721, 3.243, 15.278], [8.519, 0.219, 14.02], [2.573, 3.981, 17.619], [3.204, 8.894, 11.055]]}, "structure_after_r2SCAN": {"cell_angstrom": [10.5, 10.5, 31.0], "elements": "O O O Si O Si Si Si O O O O O O Si O Si Si O O O O O O Si O Si O O Si Si Si O Si O O O Si Si O O O O O O O O Si O O O Si O Si O O O O O O Si O Si O Si O Si O Si O Si O O O O O O O Hf O O O O O O Hf Hf Hf O Hf O Hf O O Hf O O O O O O O O O O Hf O O Hf O O O O Hf O Hf Hf O O O O Hf O Hf O O Hf O O O Hf Hf O O Hf Hf Hf Hf O Hf Hf O O Hf O O O O O O Zr O Dy O Zr Dy O Dy O Dy O Zr Zr Dy Zr O O O O O O O Zr O Dy O O", "tags": "101000111111111001111000110001010101111100111011101011100000001001110000112112112122122211111222121211211222112211112222212112211111212222212221111111111111111111111111111111111", "positions_angstrom": [[6.094, 7.236, 11.758], [4.009, 0.845, 6.002], [1.217, 2.412, 12.536], [4.506, 9.771, 6.117], [3.148, 3.468, 6.469], [2.521, 4.906, 7.065], [4.043, 4.84, 9.824], [9.149, 2.989, 9.498], [4.989, 10.127, 12.536], [10.528, 2.939, 10.382], [7.92, 3.22, 10.452], [1.687, 9.344, 15.772], [1.474, 5.013, 11.628], [9.008, 6.794, 12.18], [6.207, 3.87, 13.936], [4.399, 2.02, 8.362], [7.486, 9.611, 6.308], [4.321, 2.05, 9.973], [3.942, 7.297, 13.434], [3.465, 0.809, 10.614], [9.946, 9.564, 12.335], [7.993, 0.663, 6.167], [10.472, 0.589, 6.551], [8.596, 8.468, 5.894], [4.428, 9.971, 11.064], [4.895, 4.69, 14.325], [9.773, 7.464, 6.45], [3.448, 8.718, 5.405], [9.188, 4.302, 8.579], [1.423, 2.012, 14.114], [3.411, 1.947, 7.064], [8.995, 5.538, 13.22], [0.634, 7.739, 5.56], [1.843, 4.532, 16.099], [2.069, 1.305, 7.722], [2.665, 0.91, 14.206], [1.889, 9.09, 13.185], [8.836, 8.426, 11.885], [0.535, 3.74, 11.75], [5.671, 5.041, 9.873], [2.666, 6.396, 6.357], [0.243, 10.16, 8.947], [8.804, 8.563, 10.228], [3.579, 3.422, 10.409], [9.696, 4.224, 12.584], [9.349, 5.873, 6.377], [5.66, 9.822, 10.023], [2.571, 9.746, 14.487], [0.842, 8.157, 10.462], [8.902, 1.745, 8.445], [5.778, 1.868, 10.554], [9.834, 4.478, 7.09], [3.848, 6.225, 10.695], [6.949, 2.475, 11.492], [9.156, 9.309, 18.391], [1.863, 9.152, 7.246], [10.144, 7.732, 8.026], [6.03, 9.548, 5.535], [9.42, 3.087, 6.285], [0.948, 4.583, 7.239], [9.185, 1.55, 6.845], [3.348, 5.159, 8.423], [5.516, 6.597, 10.45], [7.209, 9.273, 7.871], [2.166, 7.961, 6.131], [6.195, 3.619, 12.353], [10.213, 8.578, 9.398], [3.443, 9.964, 19.547], [1.078, 0.036, 7.607], [4.611, 9.432, 7.714], [5.838, 8.989, 8.669], [5.655, 7.423, 9.057], [3.763, 0.482, 17.12], [8.569, 6.755, 16.955], [1.854, 4.448, 25.175], [8.256, 4.253, 21.029], [0.7, 7.913, 21.552], [4.293, 0.939, 25.225], [9.924, 0.588, 19.686], [0.903, 8.008, 17.827], [1.889, 2.702, 23.218], [5.992, 2.79, 19.174], [1.853, 0.948, 25.171], [7.106, 7.943, 25.176], [1.001, 0.937, 21.438], [5.731, 4.443, 23.702], [0.483, 4.445, 23.699], [8.399, 6.192, 24.799], [0.639, 4.428, 21.586], [6.904, 2.703, 21.11], [9.049, 9.576, 15.727], [1.982, 6.18, 21.144], [6.438, 10.328, 19.322], [4.296, 4.441, 25.226], [5.73, 0.941, 23.703], [9.544, 0.944, 25.227], [6.612, 10.175, 14.953], [1.891, 9.693, 23.217], [8.724, 1.335, 18.035], [9.547, 4.443, 25.225], [0.963, 9.563, 19.71], [3.23, 7.698, 21.05], [9.862, 2.696, 23.409], [0.282, 4.537, 16.571], [6.039, 5.912, 19.258], [8.397, 9.691, 24.801], [9.867, 9.696, 23.412], [4.614, 2.691, 23.412], [7.18, 9.843, 21.082], [5.812, 4.434, 21.599], [7.141, 6.194, 23.216], [9.865, 6.194, 23.406], [3.009, 4.608, 20.539], [5.076, 0.772, 15.414], [6.357, 7.984, 21.484], [9.81, 4.612, 19.863], [8.396, 2.693, 24.802], [4.616, 9.69, 23.409], [7.142, 9.688, 23.218], [7.106, 4.445, 25.172], [1.855, 7.942, 25.169], [4.752, 0.861, 18.883], [1.892, 6.19, 23.213], [10.126, 7.941, 19.576], [2.17, 5.918, 15.338], [4.616, 6.191, 23.409], [0.48, 0.947, 23.702], [5.862, 0.966, 21.612], [3.426, 2.183, 19.764], [0.331, 2.762, 19.572], [2.266, 9.397, 21.174], [1.872, 2.762, 20.904], [9.547, 7.942, 25.222], [9.088, 9.423, 20.774], [0.483, 7.942, 23.697], [5.734, 7.941, 23.702], [3.147, 6.19, 24.798], [3.146, 2.693, 24.8], [4.296, 7.94, 25.226], [6.978, 6.075, 21.003], [3.147, 9.69, 24.8], [7.139, 2.692, 23.219], [7.103, 0.942, 25.172], [4.19, 6.264, 15.141], [4.122, 9.463, 14.872], [0.698, 6.096, 19.571], [8.866, 4.05, 18.174], [4.464, 6.185, 17.16], [7.754, 1.457, 12.379], [7.642, 4.865, 14.04], [8.783, 4.976, 16.078], [8.706, 6.548, 20.05], [10.348, 7.917, 15.975], [8.389, 1.37, 20.78], [6.399, 6.722, 17.375], [2.299, 7.061, 11.987], [7.66, 8.924, 12.868], [4.292, 4.45, 18.834], [6.168, 1.125, 17.102], [1.402, 10.162, 11.339], [6.001, 7.226, 15.172], [7.305, 2.827, 17.476], [5.738, 8.468, 13.561], [10.425, 2.308, 16.881], [2.078, 9.734, 17.862], [6.328, 8.64, 17.474], [10.596, 1.351, 14.716], [9.748, 6.11, 14.545], [0.843, 0.696, 17.928], [8.568, 2.87, 15.846], [5.989, 2.471, 14.744], [6.781, 4.65, 16.711], [7.696, 9.99, 17.218], [1.846, 3.265, 15.02], [8.64, 0.262, 13.882], [2.784, 4.048, 17.294], [3.241, 8.896, 10.926]]}, "notes_on_the_results": {"known_limit": "Where our DFT code holds a lanthanide's 4f shell in the core, it uses pslibrary's PAW files with an added f projector. That projector was set by agreement with VASP, so a repeat in VASP isn't wholly independent. "}, "run_times": ["melt and quench of 2 cells with the learned potential PET-MAD, 64 runs (177 atoms): 2,281 to 5,021 s each on 4 vCPUs (AMD EPYC, Intel Xeon).", "r²SCAN relaxation in our DFT code, 128 runs (177 atoms): 111 to 1,542 s each on 16 vCPUs (AMD EPYC, Intel Xeon).", "HSE06 single point in our DFT code, 4 runs (177 atoms): 526 to 774 s each on 16 vCPUs (AMD EPYC)."]}